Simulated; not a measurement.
{"formula": "ScCo4Sb2", "space_group": "P4_2/mnm", "property": "magnetocrystalline anisotropy and orbital moments", "method": {"name": "r²SCAN with spin–orbit coupling, in the projected form, by second variation, summed by tetrahedra, without the spins' canting", "program": "dft", "known_error": "On 20 ferromagnetic metals in our tests, given their measured structures and orders, it had the measured easy direction for 16 and the anisotropy constant within a factor of two for 10, but another order can reverse its sign. r²SCAN has no unique form for spins that can tilt. On 60 random magnets with small cells, in the DFT code but with smearing, older PAW data and coarser k-meshes, the spin–orbit part in its multicollinear form, which we trust less, differed from the projected form's by a median of 21%, and had the other sign for 6."}, "notes": ["The anisotropy field is 2K/M, the magnetic hardness is √(K/μ₀M²), and the bound on the energy product is for a coercivity as large as that field.", "The anisotropy is for 0 K, and includes the dipolar energy. We haven't tested the orbital moments against measurements.", "The remaining notes are on the crystal's structure and ground state.", "r²SCAN puts the magnetic metals Cr, Fe and Co too low in energy beside many of their compounds, so one that has been made can seem unstable, most of all where that element is among its competing phases.", "r²SCAN can give a metal moments that are too large, or that the real one lacks, and can choose the wrong order."], "values": {"anisotropy_constant_MJ_per_m3": 1.59, "anisotropy_energy_meV_per_magnetic_atom": 0.27, "easy_axis": "c", "direction_is_clear_of_the_k_point_error": true, "anisotropy_field_T": 6.1, "magnetic_hardness_parameter": 2.17, "bound_on_the_energy_product_kJ_per_m3": 85, "spin_magnetisation_T": 0.65, "orbital_moments_μB": {"spins along c": {"Sc": 0.011, "Co": 0.092}, "spins along a": {"Sc": 0.007, "Co": 0.075}}}, "structure": {"cell": {"a": 7.309, "c": 4.104}, "sites": [["Sc", "2a", 0, 0, 0], ["Co", "8i", 0.1299, 0.5984, 0], ["Sb", "4f", 0.2885, 0.2885, 0]], "relaxed_in": "r²SCAN", "starting_structure": "a guess, made by putting other elements into a structure that a learned potential had relaxed, and scaling its cell"}, "ground_state": {"method": "r²SCAN", "program": "dft", "energy_above_hull_meV_per_atom": 209, "magnetic_order": "ferromagnetic"}, "notes_on_the_results": {"notes": ["Spin–orbit coupling is added to the collinear state by second variation. In r²SCAN the spin moments within atomic spheres are Co 1.64 μB.", "The easy axis is c. Spins at right angles to it, along a, cost 0.273 meV per magnetic atom more, so K = 1.59 MJ/m³, to within about 0.03 from the k-points and how they are summed.", "In meV per magnetic atom, the energy along a less that along c is made of +0.273 from spin–orbit coupling in second variation with smearing, −0.006 from removing the smearing and +0.006 from the dipolar fields between the atoms (without a sample's shape). Half the change in each element's spin–orbit energy is Sc +0.001, Co +0.260, Sb +0.006. That splits what two elements cause together equally between them, and would add up to the first part if second order were exact.", "Orbital moments are means over a site's atoms, projected on orthogonalised (Löwdin) atomic orbitals, in second variation, and positive where parallel to the atom's spin.", "The dipolar part is summed over the spin density of the run without spin–orbit coupling. It leaves out each atom's field on itself, taking an atom to be all the points that lie nearest to it.", "In its projected form, r²SCAN sees the spin density only along the direction that is being tested, so a tilt of the spins away from that direction has no exchange field. Symmetry lets the spins cant when they lie along some of these directions. The projected form leaves out the energy of that canting, which can exceed the whole anisotropy, and reverse its sign.", "The finest k-mesh has 1,800 points. The directions' energies are summed on it by tetrahedra, which have no smearing but converge more slowly with the k-mesh. The density, the spin and orbital moments and the elements' shares have a Gaussian smearing of 0.1 eV. The PAW data and the cutoff, of 561 eV, are the defaults of the DFT code."]}, "run_times": {"this_property": ["r²SCAN single point (14 atoms, 225 k-points, spin-polarised): 65 s on 4 vCPUs (Intel Xeon).", "NumPy and SciPy, dipolar sum over the spin density: 20 s on 4 vCPUs (Intel Xeon).", "r²SCAN single point with force-theorem magnetic anisotropy, continued from the converged state (14 atoms, 225 k-points, 1,800-point k-mesh for the non-self-consistent bands, spin-polarised): 24 min on 4 vCPUs (Intel Xeon).", "Together these used 1.7 vCPU-hours."]}}